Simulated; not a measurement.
{"formula": "La5PTe5", "space_group": "C2/m", "property": "orbital make-up of the electronic states", "method": {"name": "r²SCAN+rVV10, with Löwdin's projections of the states", "program": "our DFT code", "known_error": "In our tests on 61 crystals, our DFT code and VASP agreed within 0.05 eV on a centre and 1 point on a share nine times in ten, but another choice of orbitals often changes a share by 10 to 60% of itself, and typically moves a centre by 0.1 eV, or by 0.3 for an early metal's d and 0.7 for a metal's p."}, "notes": ["Our DFT code projects the states on free atoms' orbitals, made orthogonal by Löwdin's method, and our own script averages over energy, so counts and shares are approximate.", "A shell's centre is the mean energy of the middle 80% of its filled states, over all its element's atoms, and its marks are the means around their 10% and 90% points. Its count includes its share of the bonds, so a formally empty shell has one too.", "Energies are from the Fermi level, and states are counted down to −12 eV, or −17 for La 5d, P 3p, Te 5s and Te 5p. A shell may have gaps between its marks, so its centre is a mean and needn't be a level. Weight in a distant band can pull a mark far out, and the centre too.", "Densities of states are of both spins, and are converged to about 5%, except beside narrow peaks and in dips. Those at the Fermi level are averaged over about 0.1 eV, so beside a steep edge they take in its tail.", "The rest of the states lies in shells that aren't named, such as most elements' outer s, or in no orbital, as between the atoms. Most metals' empty p shells aren't projected on, so their neighbours' counts and shares take in part of that weight.", "The d shell of La is wide enough to take in part of the neighbours' states, so its weight in the filled states and at the Fermi level can be too high.", "The f shell of La is empty in the free atom, so its count is mixed in from other states, and its weight in the filled states and at the Fermi level depends much on the projection.", "These states are calculated without spin–orbit coupling, which would split Te 5p."], "values": {"filled_shells": {"La 5d": {"electrons_per_atom": 2.0, "centre_eV": null, "lower_mark_eV": null, "upper_mark_eV": -0.4}, "La 4f": {"electrons_per_atom": 0.2, "centre_eV": -2.44, "lower_mark_eV": -4.9, "upper_mark_eV": -0.5}, "P 3p": {"electrons_per_atom": 3.8, "centre_eV": -2.66, "lower_mark_eV": -3.5, "upper_mark_eV": -2.2}, "Te 5s": {"electrons_per_atom": 1.6, "centre_eV": -11.54, "lower_mark_eV": -11.9, "upper_mark_eV": -11.2}, "Te 5p": {"electrons_per_atom": 4.4, "centre_eV": -3.21, "lower_mark_eV": -4.2, "upper_mark_eV": -2.1}}, "states_at_the_fermi_level_per_eV_per_atom": 0.4, "mean_states_per_eV_per_atom_in_ranges_from_the_fermi_level": {"−1.5 to 0 eV": 0.12, "−0.3 to 0 eV": 0.33, "0 to 0.3 eV": 0.46, "0 to 1.5 eV": 1.13}, "shares_at_the_fermi_level_percent": {"La 5d": 78, "La 4f": 10, "Te 5p": 6, "P 3p": 1, "the rest": 4}, "states_at_the_fermi_level_per_eV_per_atom_of_its_element": {"La 5d": 0.7, "La 4f": 0.09, "P 3p": 0.049, "Te 5s": 0.001, "Te 5p": 0.054}}, "structure": {"cell": {"a": 14.299, "b": 6.378, "c": 8.958, "beta": 108.67}, "sites": [["La", "2a", 0, 0, 0], ["La", "4i", 0.3437, 0, 0.682], ["La", "4i", 0.3446, 0, 0.1598], ["P", "2b", 0, 0.5, 0], ["Te", "2d", 0, 0.5, 0.5], ["Te", "4i", 0.1638, 0, 0.8253], ["Te", "4i", 0.1714, 0, 0.3356]], "relaxed_in": "r²SCAN+rVV10", "starting_structure": "a calculated one from the Alexandria database"}, "ground_state": {"method": "r²SCAN+rVV10", "program": "our DFT code", "energy_above_hull_meV_per_atom": 49, "magnetic_order": "none"}, "notes_on_the_results": {"notes": ["Part of La 5d lies far down, among the s bands, which pull its lower mark down to −8.7 eV, and can pull its centre too, which comes out at −3.19 eV, so neither is given as a value.", "Within 1.5 eV of the Fermi level the density of states, per eV and atom and averaged over about 0.1 eV, is highest (6.17) at the upper end of that range. Unaveraged, it is under 0.002, as in a gap or a very light band, from about −1.73 to −0.83 eV."]}, "run_times": {"this_property": ["Our DFT code, r²SCAN+rVV10 single point with density of states (11 atoms, 180 k-points, 1,152-point k-mesh for the density of states): 84 s on 16 vCPUs (AMD EPYC)."]}}